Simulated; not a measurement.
{"formula": "BaFeSi4O10", "space_group": "P4/ncc", "property": "vacancy", "of": {"defect": "Ba vacancy", "charge": 0}, "method": {"name": "r²SCAN+U (U = 2.5 eV on Fe) supercell, relaxed in a fixed cell", "program": "dft", "known_error": ""}, "notes": ["Only the neutral defect was calculated, though in a crystal with a gap a charged one may cost less.", "The remaining notes are on the crystal's structure and ground state.", "In our tests on oxides, the gap in r²SCAN with a U missed measured ones by 0.5 eV on average, and was about as often too wide as too narrow.", "r²SCAN+U can choose the wrong magnetic order, or give one to a crystal that really has none."], "caution": "Some of these results are doubtful; see the notes after them.", "values": {"formation_energy_with_its_atom_put_in_its_element_eV": null, "element_as": null, "change_of_net_moment_muB": null}, "structure": {"origin_choice": 2, "cell": {"a": 7.553, "c": 16.181}, "sites": [["Ba", "4b", 0.75, 0.25, 0], ["Fe", "4c", 0.25, 0.25, 0.0926], ["Si", "16g", 0.0174, 0.0666, 0.3456], ["O", "8f", 0.529, 0.471, 0.25], ["O", "16g", 0.0035, 0.2204, 0.863], ["O", "16g", 0.0236, 0.1134, 0.0902]], "relaxed_in": "r²SCAN+U (U = 2.5 eV on Fe)", "starting_structure": "a measured one from the Crystallography Open Database"}, "ground_state": {"method": "r²SCAN+U", "program": "dft", "energy_above_hull_meV_per_atom": 0, "magnetic_order": "ferromagnetic", "kind_of_order_is_decided_in_this_method": false}, "notes_on_the_results": {"notes": ["Those differ slightly, which adds to the error of any difference between the runs, and can by itself fail a check.", "Its energy isn't settled. Of the 91 atoms over 5.0 Å away, it moves 2 by more than the 0.5 Å that is allowed. The largest such move is O's 0.61 Å, so the supercell may be too small for it, or the crystal unstable. In a supercell of 128 atoms that repeats every 10.7 Å, the calculation gave 8.51 eV for the vacancy, against bcc Ba (space group Im-3m). A lone vacancy's energy in this crystal may be very different, so nothing here counts as a value. A learned potential (PET-OMat) gave DFT its first guess. Two further starting structures for DFT had a new bond between two of the vacancy's anions. One of those gave the lowest form, though those anions moved apart again.", "The remaining notes are on the crystal's structure and ground state.", "The magnetic order is undecided, since the lowest states are too close to rank with confidence.", "The gap depends on the order: in r²SCAN+U and on the same k-points, another state, with opposed spins and no net moment, has a gap that is 0.17 eV wider."]}, "run_times": {"this_property": ["The learned potential PET-OMat, relaxations of a supercell with a vacancy (127 atoms, 1 defect position): 5.2 min on 16 vCPUs (Intel Xeon).", "r²SCAN+U relaxation in a fixed cell, with its SCF unconverged (127 atoms, 4 k-points, spin-polarised): 7.5 min on 16 vCPUs (AMD EPYC).", "r²SCAN+U relaxation in a fixed cell (127 atoms, 4 k-points, spin-polarised, 12 steps): 3.0 h on 32 vCPUs (AMD EPYC).", "r²SCAN+U relaxation in a fixed cell (127 atoms, 4 k-points, spin-polarised, 12 steps): 27 min on 16 vCPUs (AMD EPYC).", "r²SCAN+U relaxation in a fixed cell, 10 runs (4 k-points, spin-polarised): from 2.7 min (128 atoms, 7 steps) to 12 min (127 atoms, 24 steps) on 16 vCPUs (AMD EPYC), summing to 79 min.", "r²SCAN+U single point, 4 runs (spin-polarised): from 16 s (64 atoms, 8 k-points) to 2.0 min (128 atoms, 8 k-points) on 16 vCPUs (AMD EPYC), summing to 4.0 min.", "Together these used 129 vCPU-hours.", "Its runs, timed or not, include those on the perfect crystal, but not any shared ones behind its element's energy."]}}